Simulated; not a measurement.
{"formula": "Ba3CoN2F", "space_group": "P4/mmm", "property": "magnetic ground state among collinear orders", "method": {"name": "r²SCAN", "program": "dft", "known_error": "On metals of V to Ni other than oxides and halides in our tests, it told rightly whether a magnet has a net moment or is an antiferromagnet in 82 of 96, made strong magnets' net moments 14% too large on average, and gave moments to 13 of 22 that have no magnetic order. Its competing phases and elements may have used one too. Put on one zero, their energies agreed within 0.13 meV per atom in nine of ten, but about one magnetic run in fifty ended in another state."}, "notes": ["The moments are spins alone, and a site's is that within a sphere whose radius is about 0.4 of its atom's shortest bond.", "r²SCAN can give a metal moments that are too large, or that the real one lacks, and can choose the wrong order."], "caution": "Some of these results are doubtful; see the notes after them.", "values": {"magnetic_order": "antiferromagnetic", "kind_of_order_is_decided_in_this_method": true, "net_moment_μB_per_formula_unit": 0.0, "site_moments_μB": {"Co": [1.72, -1.72], "N": [0.12, -0.12]}, "list_of_orders": [{"order": "the ground state's order (spins opposed in none of the Co–Co pairs at 4.08 Å and all at 9.00 Å)", "energy_meV_per_magnetic_atom": -8.6}, {"order": "spins opposed in half of the Co–Co pairs at 4.08 Å and all at 9.00 Å", "energy_meV_per_magnetic_atom": -7.5}, {"order": "parallel spins", "energy_meV_per_magnetic_atom": 0}, {"order": "spins opposed in all of the Co–Co pairs at 4.08 Å and all at 9.00 Å", "energy_meV_per_magnetic_atom": 2.1}]}, "structure": {"cell": {"a": 4.079, "c": 9.003}, "sites": [["Ba", "1a", 0, 0, 0], ["Ba", "2h", 0.5, 0.5, 0.3082], ["Co", "1b", 0, 0, 0.5], ["N", "2g", 0, 0, 0.3003], ["F", "1c", 0.5, 0.5, 0]], "relaxed_in": "r²SCAN", "starting_structure": "a calculated one, made by putting other elements into a structure from the Materials Project or the Crystallography Open Database and relaxing it with the learned potential PET-OMat"}, "ground_state": {"method": "r²SCAN", "program": "dft", "energy_above_hull_meV_per_atom": 84}, "notes_on_the_results": {"notes": ["By their coarse meshes of k-points, the list's energies can be several meV off.", "Spins are parallel out to 8.16 Å, and opposed in all of the Co–Co pairs at 9.00 Å and in none at 9.12 Å. The spins form alternating (001) layers, 9.0 Å apart.", "This is the lowest state found from 12 collinear starts. The list's distances and energies, per Co, are from rougher runs with fewer k-points, on the structure relaxed from parallel spins. With the full k-points, and relaxed only where that promised a gain, this state lies 10.8 meV per Co below parallel spins. Relaxing this order promised next to no gain, so its structure is the one to which the parallel start relaxed. The list leaves out further states, from +2.2 up.", "By our own fit to the orders' energies, the couplings compete. So a non-collinear order, which this search leaves out, may be lower.", "Without a U, r²SCAN may turn an insulating nitride with moments into a metal: in our tests HSE06 opened a gap of over 0.3 eV in 12 of 40 such metals."]}}